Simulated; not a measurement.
{"formula": "TeO2", "space_group": "P4_12_12", "property": "Seebeck coefficient against doping and temperature", "of": {"carriers": "electrons"}, "method": {"name": "Boltzmann equation at a constant relaxation time, on HSE06's bands with spin–orbit coupling, as our own script fitted them to its levels and r²SCAN's", "program": "The DFT code and BoltzTraP2 26.3.1"}, "notes": ["BoltzTraP2 interpolated the bands from 305 k-points that symmetry leaves distinct, and misses further points near the edges by about 1 meV.", "Each mass is that of one parabolic band with as many electrons and the same conductivity or Seebeck coefficient.", "The values without an axis are for grains of all orientations side by side.", "While one sign of carrier conducts, the coefficient depends on how the relaxation time changes with energy, and not on its length. The second set of values has scattering in proportion to the density of states, which in doped crystals missed measurements by more, nearly always falling short, and sometimes had the wrong sign.", "Doping only moves the Fermi level in the static crystal's bands, which is crude at 10²¹ per cm³. Phonon drag and polarons are left out, and whether the crystal can be so doped or so heated isn't calculated.", "The remaining notes are on the crystal's structure and ground state.", "The gap in r²SCAN is typically 20 to 30% too narrow, by our tests."], "caution": "Some of these results are doubtful; see the notes after them.", "values": {"net_doping_per_cm3": [1e+18, 1e+19, 1e+20, 1e+21], "seebeck_coefficient_microvolt_per_K": {"300 K": [-650, -452, -257, -92], "600 K": [-732, -533, -336, -148], "900 K": [-771, -573, -375, -180]}, "seebeck_coefficient_with_scattering_by_density_of_states_microvolt_per_K": {"300 K": [-603, -405, -212, -73], "600 K": [-694, -496, -300, -127], "900 K": [-745, -547, -350, -164]}, "seebeck_coefficient_by_axis_microvolt_per_K": {"a": {"300 K": [-638, -440, -245, -83], "600 K": [-716, -518, -321, -133], "900 K": [-752, -553, -355, -159]}, "c": {"300 K": [-674, -476, -280, -104], "600 K": [-756, -558, -360, -169], "900 K": [-796, -598, -399, -202]}}, "conductivity_over_relaxation_time_1e18_per_ohm_m_s": {"300 K": [0.018, 0.18, 1.8, 17], "600 K": [0.018, 0.18, 1.7, 17], "900 K": [0.017, 0.17, 1.7, 16]}, "conductivity_over_relaxation_time_by_axis_1e18_per_ohm_m_s": {"a": {"300 K": [0.018, 0.18, 1.8, 16], "600 K": [0.016, 0.16, 1.6, 14], "900 K": [0.014, 0.14, 1.4, 13]}, "c": {"300 K": [0.017, 0.17, 1.8, 21], "600 K": [0.021, 0.21, 2.1, 22], "900 K": [0.022, 0.22, 2.2, 23]}}, "fermi_level_above_the_conduction_band_bottom_eV": {"300 K": [-0.13, -0.07, -0.01, 0.1], "600 K": [-0.32, -0.2, -0.08, 0.08], "900 K": [-0.52, -0.34, -0.16, 0.05]}, "conductivity_mass_in_electron_masses": {"300 K": [1.6, 1.6, 1.6, 1.6], "600 K": [1.6, 1.6, 1.6, 1.7], "900 K": [1.7, 1.7, 1.7, 1.7]}, "seebeck_mass_in_electron_masses": {"300 K": [3.4, 3.3, 3.3, 3.3], "600 K": [3.2, 3.2, 3.2, 3.0], "900 K": [2.9, 2.9, 2.8, 2.7]}, "highest_power_factor_over_relaxation_time_1e10_W_per_m_K2_s": {"300 K": 16, "600 K": 38, "900 K": 53}, "doping_at_that_power_factor_per_cm3": {"300 K": 5e+20, "600 K": 9e+20, "900 K": 1e+21}, "seebeck_coefficient_at_that_power_factor_microvolt_per_K": {"300 K": -137, "600 K": -157, "900 K": -180}, "gap_of_these_bands_eV": 4.06}, "structure": {"cell": {"a": 4.845, "c": 7.704}, "sites": [["Te", "4a", 0.0299, 0.0299, 0], ["O", "8b", 0.1389, 0.262, 0.184]], "relaxed_in": "r²SCAN", "starting_structure": "a calculated one from the Materials Project"}, "ground_state": {"method": "r²SCAN", "program": "dft", "energy_above_hull_meV_per_atom": 0, "magnetic_order": "none"}, "notes_on_the_results": {"notes": ["The bands are r²SCAN's, corrected by a fit to HSE06's own levels at 40 k-points. Near the edges the fit misses a point that is left out of it by about 4 meV, on average.", "The bands have a gap of 4.06 eV, against a gap of 3.34 eV in r²SCAN with spin–orbit coupling.", "Within 0.3 eV of their bottom, the conduction bands have minima at a point near k = (0.25, 0.24, 0.06) (4 valleys, with one spin) and at a point near k = (0.26, 0.26, 0) (4 valleys, with one spin, 0.02 eV higher). Here k is in the reciprocal axes of the conventional cell. Valleys with a barrier of under 15 meV between them count as one. Where the coupling parts the spins, a valley that is named for a point may lie beside it.", "The highest power factor is sought among the dopings of 10¹⁷ to 10²¹ per cm³ that give the coefficient the carriers' own sign, and leave the Fermi level within 0.5 eV of the gap. At 900 K it is still rising at one of those limits.", "The remaining notes are on the crystal's structure and ground state.", "The crystal's relaxation began in space group P2_12_12_1 with 12 atoms in the primitive cell, and ended within 0.03 Å of the higher symmetry of space group P4_12_12."], "on_the_method": {"known_error": "In our only tests with gaps over 1 eV in r²SCAN, on three oxides and TiCoSb, whose gaps reach 2.2 eV, it fell short of all 14 measured coefficients, typically by a third."}}, "run_times": {"this_property": ["r²SCAN+SOC single point with band energies, 6 runs (12 atoms, 75 k-points): from 9 s (bands at 10 k-points) to 40 s (bands at 112 k-points) on 16 vCPUs (AMD EPYC), summing to 2.4 min.", "Gaussian-process model of a hybrid's correction to the bands, 3 runs: 2 s each on 4 vCPUs (AMD EPYC), summing to 6 s.", "HSE06+SOC single point with band energies, 2 runs (12 atoms, 24 k-points, light settings): 2.2 min (bands at 12 k-points) and 2.6 min (bands at 18 k-points) on 16 vCPUs (AMD EPYC).", "BoltzTraP2, band interpolation and Boltzmann transport (12 atoms, 16 bands, 305 irreducible k-points): 5 s on 4 vCPUs (AMD EPYC).", "BoltzTraP2, band interpolation and search for valleys (12 atoms, 16 bands, 305 irreducible k-points): 2 s on 4 vCPUs (AMD EPYC).", "Together these used 1.9 vCPU-hours."]}}